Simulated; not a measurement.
{"formula": "ZrFe2P2", "space_group": "I4/mmm", "property": "magnetic moments under pressure", "method": {"name": "r²SCAN, from cells of slightly less and more volume with the shape and atoms relaxed, at 0 K", "program": "dft", "known_error": "In our tests of r²SCAN on three strongly magnetic metals, the net moment's fall with pressure was within 12% of the measured one in two of them, but three times too small in YFe₂, and in 29 crystals whose d ln m/d ln V was 1 or more, another meta-GGA found no magnetic order in half, and typically differed by a factor of two in the rest."}, "notes": ["The remaining notes are on the crystal's structure and ground state.", "r²SCAN puts the magnetic metals Cr, Fe and Co too low in energy beside many of their compounds, so one that has been made can seem unstable, most of all where that element is among its competing phases.", "In square sheets of Fe in tetrahedra, r²SCAN gives moments that are too large, and often a gap. Real crystals with such sheets are mostly metals, with smaller moments or, as in FeSe and LiFeAs, no magnetic order."], "caution": "The crystal's structure or ground state is in some doubt; see the notes after the results.", "structure": {"cell": {"a": 3.705, "c": 9.18}, "sites": [["Zr", "2a", 0, 0, 0], ["Fe", "4d", 0, 0.5, 0.25], ["P", "4e", 0, 0, 0.3737]], "relaxed_in": "r²SCAN", "starting_structure": "a calculated one, made by putting other elements into a structure from the Materials Project or the Crystallography Open Database and relaxing it with the learned potential PET-OMat"}, "values": {"log_moment_slope_with_log_volume": null, "hydrostatic_bulk_modulus_GPa": 202}, "ground_state": {"method": "r²SCAN", "program": "dft", "energy_above_hull_meV_per_atom": 46, "magnetic_order": "antiferromagnetic", "kind_of_order_is_decided_in_this_method": false}, "notes_on_the_results": {"notes": ["With 2% less and more volume (steps of 0.02 in ln V), and the shape and atoms relaxed, in the same magnetic order, the pressure changes by +4.38 and −3.71 GPa, which is a bulk modulus of 202 GPa. Each 1% of volume changes a by 0.31% and c by 0.38%.", "The moments are lost when squeezed, so no slope is given. From the squeezed cell to the stretched one, the integral of the spin density's size is 0.000, 0.136 and 0.242 μB per atom.", "The remaining notes are on the crystal's structure and ground state.", "The magnetic order is undecided, since the lowest states are too close to rank with confidence. DFT often gives a metal weak moments that the real one lacks, so this one's may not be real."]}, "run_times": {"this_property": ["r²SCAN relaxation in a fixed cell, 6 runs (10 atoms, 726 k-points, spin-polarised): from 16 s (1 step) to 28 s (3 steps) on 16 vCPUs (AMD EPYC), summing to 2.3 min."]}}